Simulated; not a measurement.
{"formula": "Mn5SnO8", "space_group": "C2", "property": "orbital make-up of the electronic states", "method": {"name": "r²SCAN+U (U = 1.7 eV on Mn), with Löwdin's projections of the states", "program": "our DFT code", "known_error": "In our tests on eleven compounds of Cr to Ni, VASP's U, which acts on other orbitals than our DFT code's, gave the d states 1 to 9 points more of the valence edge, in one made the lowest empty state another band's, and moved the d states' centre up by up to 0.4 eV and the anion's p down by up to 0.6 in the five where those were compared, while another choice of orbitals often changes a share by 10 to 60% of itself."}, "notes": ["Our DFT code projects the states on free atoms' orbitals, made orthogonal by Löwdin's method, and our own script averages over energy, so counts and shares are approximate.", "A shell's centre is the mean energy of the middle 80% of its filled states, over all its element's atoms, and its marks are the means around their 10% and 90% points. Its count includes its share of the bonds, so a formally empty shell has one too.", "What a shell has below the lowest energy that is counted, as in the 2s bands of N, O and F, is left out, so its count can be short.", "Energies are from the valence-band top, and states are counted down to −12 eV, or −17 for Sn 5s. A shell may have gaps between its marks, so its centre is a mean and needn't be a level. Weight in a distant band can pull a mark far out, and the centre too.", "The U lowers the filled states of the shell that it acts on and raises the empty ones, so these figures depend on its size.", "The shares of the highest filled and the lowest empty state are means over any states that are degenerate with them. Those within 0.3 eV can differ, since a flatter band nearby can outweigh that state.", "The rest of the states lies in shells that aren't named, such as most elements' outer s, or in no orbital, as between the atoms. At the lowest empty state it is so large that the named shells are a poor description. Most metals' empty p shells aren't projected on, so their neighbours' counts and shares take in part of that weight.", "These states are calculated without spin–orbit coupling, which would split Sn 5p.", "The remaining notes are on the crystal's structure and ground state.", "In our tests on oxides, the gap in r²SCAN with a U missed measured ones by 0.5 eV on average, and was about as often too wide as too narrow.", "r²SCAN+U can choose the wrong magnetic order, or give one to a crystal that really has none."], "caution": "The crystal's structure or ground state is in some doubt; see the notes after the results.", "values": {"filled_shells": {"Mn 3d": {"electrons_per_atom": 5.1, "centre_eV": -3.4, "lower_mark_eV": -6.1, "upper_mark_eV": -0.9}, "Sn 5s": {"electrons_per_atom": 0.7, "centre_eV": -8.24, "lower_mark_eV": -9.0, "upper_mark_eV": -3.4}, "Sn 5p": {"electrons_per_atom": 1.0, "centre_eV": -5.85, "lower_mark_eV": -7.0, "upper_mark_eV": -2.9}, "O 2p": {"electrons_per_atom": 5.1, "centre_eV": -4.43, "lower_mark_eV": -6.5, "upper_mark_eV": -1.8}}, "shares_within_0.3_eV_of_the_valence_band_top_percent": {"Mn 3d": 53, "O 2p": 42, "Sn 5p": 1, "the rest": 4}, "shares_within_0.3_eV_of_the_conduction_band_bottom_percent": {"Mn 3d": 31, "O 2p": 27, "Sn 5s": 17, "Sn 5p": 1, "the rest": 23}, "shares_of_the_highest_filled_state_percent": {"Mn 3d": 52, "O 2p": 44, "Sn 5p": 1, "the rest": 3}, "shares_of_the_lowest_empty_state_percent": {"Sn 5s": 33, "O 2p": 16, "Mn 3d": 7, "the rest": 44}}, "structure": {"cell": {"a": 8.49, "b": 8.601, "c": 6.148, "beta": 132.31}, "sites": [["Mn", "2a", 0, 0, 0], ["Mn", "4c", 0.006, 0.3819, 0.7483], ["Mn", "4c", 0.2412, 0.1397, 0.7362], ["Sn", "2b", 0, 0.7748, 0.5], ["O", "4c", 0.0233, 0.1358, 0.7513], ["O", "4c", 0.0235, 0.6337, 0.2652], ["O", "4c", 0.2402, 0.4064, 0.2339], ["O", "4c", 0.2398, 0.3595, 0.7238]], "relaxed_in": "r²SCAN+U (U = 1.7 eV on Mn)", "starting_structure": "a calculated one from the Materials Project"}, "ground_state": {"method": "r²SCAN+U", "program": "our DFT code", "energy_above_hull_meV_per_atom": 81, "magnetic_order": "antiferromagnetic"}, "notes_on_the_results": {"notes": ["The remaining notes are on the crystal's structure and ground state.", "Another structure of this formula, one built by analogy in space group R-3m, lies 45 meV per atom below the crystal.", "The electrons with a U may settle in several states, and this is the lowest that a search found in this cell."]}, "run_times": {"this_property": ["Our DFT code, r²SCAN+U single point with density of states (28 atoms, 100 k-points, 567-point k-mesh for the density of states, spin-polarised): 4.0 min on 16 vCPUs (AMD EPYC)."]}}